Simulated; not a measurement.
{"formula": "ZnBe2S3", "space_group": "Fdd2", "property": "point defect", "of": {"defect": "Al on Zn's site"}, "method": {"name": "HSE06 supercell at one k-point, with the atoms held where r²SCAN left them after a search in PBEsol, and corrected for its size", "program": "VASP 6.6.1, with our DFT code for the band gap and the permittivities, and pydefect 0.10.1 for the correction"}, "notes": ["Charges from +1 to −1 were calculated, in a supercell of 72 atoms whose images lie 10.0 Å apart. There, at one mean-value k-point, away from Γ, VASP relaxed eleven defect structures with PBEsol, and then, with r²SCAN, the best at each charge that the defect held. A relaxation stops, often at its first step in the second functional, once it is predicted to gain under 4 meV more in the first or 8 meV in the second, and that gain is counted. One that runs out of steps may have up to 50 meV left. The size correction (after Kumagai and Oba) uses a static permittivity of 7.7 to 7.8 by axis.", "Only the nearest neighbours are listed, so longer bonds may be left out.", "The remaining notes are on the crystal's structure and ground state.", "The gap in r²SCAN is typically 20 to 30% too narrow, by our tests."], "caution": "Some of these results are doubtful; see the notes after them.", "structure": {"cell": {"a": 7.148, "b": 21.424, "c": 10.031}, "sites": [["Zn", "16b", 0.0017, 0.1696, 0], ["Be", "8a", 0, 0, 0.0005], ["Be", "8a", 0, 0, 0.4999], ["Be", "16b", 0.0009, 0.1656, 0.4991], ["S", "16b", 0.0018, 0.2576, 0.1332], ["S", "16b", 0.0161, 0.4212, 0.6233], ["S", "16b", 0.0162, 0.0825, 0.6174]], "relaxed_in": "r²SCAN", "starting_structure": "a calculated one from the Alexandria database"}, "values": {"host_band_gap_eV": 4.1, "stable_charges": [1, -1], "transition_levels": [{"charges": "+1/-1", "above_valence_band_eV": 3.71, "below_conduction_band_eV": 0.39}]}, "ground_state": {"method": "r²SCAN", "program": "our DFT code", "energy_above_hull_meV_per_atom": 19, "magnetic_order": "none"}, "notes_on_the_results": {"notes": ["VASP then ran HSE06 on four of the defect's structures and on the perfect cell, with the atoms held. Those are the states that were stable in r²SCAN or might become so, and the hybrid hasn't tested any other charge. The valence-band top is the perfect cell's highest level, moved by r²SCAN's step from its k-point to the true top, and the gap of 4.1 eV is HSE06's by our DFT code.", "As the Fermi level rises through the gap, the defect's charge goes from +1 to −1. (+1/−1) lies 3.71 eV above the valence-band top and 0.39 eV below the conduction-band bottom. It takes more than one electron at once (negative U), and there the charge 0 lies 0.27 eV higher.", "Counting from the valence-band top, the study from r²SCAN's energies, in the same gap, has (+1/−1) at 3.76 eV.", "At a charge of +1, it has 4 S at 2.25 Å, where Zn had 4 S at 2.31 Å. At a charge of −1, it has 4 S at 2.28 to 2.51 Å and 2 Be at 2.41 Å, where Zn had 4 S at 2.31 Å, and lies 0.4 Å off the site, and 2 Be atoms have moved 0.9 Å towards the defect's site.", "HSE06 often makes so wide a gap too narrow, by a few tenths of an eV or, in the widest, by over 2 eV, so levels may lie further from one edge or both than is given, and one just inside the true gap may be missed."], "on_the_method": {"known_error": "Twenty donors' levels were 0.13 eV from measured ones on average, but the eight deeper than 0.1 eV were 0.3 off and the worst 1.2."}}, "run_times": {"this_property": ["Our DFT code, r²SCAN single point (24 atoms, 32 k-points): 13 s on 4 vCPUs (Intel Xeon).", "Our DFT code, HSE06 single point with band energies (24 atoms, 15 k-points, bands at 1 k-point): 45 s on 16 vCPUs (AMD EPYC).", "Our DFT code, r²SCAN single point with band energies (24 atoms, 63 k-points, bands at 4 k-points): 18 s on 4 vCPUs (Intel Xeon).", "Our DFT code, r²SCAN DFPT Γ-point phonons, permittivity and Born charges with their ground state (24 atoms, 32 k-points, further k-points of its own for the field's response): 78 s on 16 vCPUs (AMD EPYC).", "pydefect, finite-size charge corrections, 18 runs: 1 to 5 s each on 4 vCPUs (AMD EPYC), summing to 63 s.", "Its runs, timed or not, include those on the perfect crystal, and the semilocal search for the defect's structures."]}}